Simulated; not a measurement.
{"formula": "Ce2PbH2", "space_group": "I4/mmm", "property": "plasma frequency and Fermi velocity", "method": {"name": "r²SCAN", "program": "The DFT code and BoltzTraP2 26.3.1", "known_error": "In our tests on 28 metals, its plasma frequencies missed the measured ones by 13% in the median and were mostly too high, most of all in the magnets Fe and FeSn, at 1.7 and 2.6 times the measured."}, "notes": ["BoltzTraP2 interpolated the bands from 1734 irreducible k-points. The sums over the Fermi surface are at 300 K, without spin–orbit coupling. The plasma frequency is Drude's, unscreened. All electrons are taken to have one mean free path λ, which isn't calculated. Correlations that make electrons heavier are left out.", "These are the figures of the magnetic order that is given, and can change much with that order.", "Where Ce's 4f states lie at the Fermi level, their correlation can make the real velocity and plasma frequency far lower.", "The remaining notes are on the crystal's structure and ground state.", "r²SCAN leaves the 4f electron of trivalent Ce at the Fermi level, which can make an insulator a metal. A partly filled 4f shell has several states in r²SCAN, and a calculation can end in one that is up to 0.1 eV per atom above the lowest.", "r²SCAN can give a metal moments that are too large, or that the real one lacks, and can choose the wrong order."], "caution": "Some of these results are doubtful; see the notes after them.", "structure": {"cell": {"a": 4.221, "c": 11.173}, "sites": [["Ce", "4e", 0, 0, 0.347], ["Pb", "2a", 0, 0, 0], ["H", "4d", 0, 0.5, 0.25]], "relaxed_in": "r²SCAN", "starting_structure": "a calculated one from the Open Quantum Materials Database"}, "values": {"plasma_frequency_eV": 1.44, "rms_fermi_velocity_1e5_m_per_s": 2.61, "resistivity_times_mean_free_path_1e-16_ohm_m2": 67.6, "lowest_plasma_frequency_eV": 1.33, "highest_plasma_frequency_eV": 1.64, "resistivity_times_mean_free_path_along_best_axis_1e-16_ohm_m2": 59.8, "resistivity_times_mean_free_path_along_worst_axis_1e-16_ohm_m2": 72.3}, "ground_state": {"method": "r²SCAN", "program": "dft", "energy_above_hull_meV_per_atom": 0, "magnetic_order": "antiferromagnetic"}, "notes_on_the_results": {"notes": ["The plasma frequency is 1.33 eV in the ab plane and 1.64 along c, with a root mean square of 1.44. On their own k-mesh, these sums have 0.23 states per eV and atom at the Fermi level.", "The resistivity times λ is 72.3 × 10⁻¹⁶ Ω m² in the ab plane and 59.8 along c, with a harmonic mean of 67.6.", "In this method it has few carriers, whose number rests on a slight overlap of the bands, so these figures are only rough."]}, "run_times": {"this_property": ["r²SCAN single point with band energies, 10 runs (10 atoms, 512 k-points, spin-polarised): from 14 s (bands at 50 k-points) to 54 s (bands at 654 k-points) on 16 vCPUs (Intel Xeon), summing to 5.2 min.", "BoltzTraP2, band interpolation and Boltzmann transport, 5 runs (10 atoms, 18 bands): from 5 s (105 irreducible k-points) to 34 s (1,734 irreducible k-points) on 4 vCPUs (AMD EPYC), summing to 59 s.", "Together these used 87 vCPU-minutes."]}}